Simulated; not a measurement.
{"formula": "Sc2Ru5GaSi2", "space_group": "P4/mbm", "property": "dilute substitutional solute", "of": {"solute": "P"}, "method": {"name": "r²SCAN supercell, relaxed in a fixed cell and corrected for its strain", "program": "dft", "known_error": "In pure non-magnetic metals, plain r²SCAN missed 22 measured heats of solution by 0.13 eV on average and up to 0.5, 32 changes of volume by 0.6 Å³ and up to 3.8, with transition metals' the worst, and 18 bindings with a vacancy by 0.07 eV and up to 0.2, and all three heats at saturation were 0.3 to 0.7 eV too high; no compound was checked."}, "notes": ["One atom of P took the place of one of Si or Ga or Ru or Sc in a supercell of 60 atoms that repeats every 9.5 Å, and the atoms were relaxed in the fixed cell. Each of five unlike sites was calculated.", "An element's sites are numbered in the order in which the structure lists them."], "values": {"replaces": "Si", "heat_of_solution_from_its_element_eV": -2.7, "chemical_potential_of_the_replaced_atom_for_that_heat_from_its_element_eV": -1.9, "heat_of_solution_at_saturation_eV": 0.11, "change_of_volume_Å3_per_solute_atom": -1.4}, "structure": {"cell": {"a": 9.675, "c": 3.159}, "sites": [["Sc", "4g", 0.1715, 0.6715, 0], ["Ru", "2c", 0, 0.5, 0.5], ["Ru", "8j", 0.0692, 0.2038, 0.5], ["Ga", "2a", 0, 0, 0], ["Si", "4g", 0.3703, 0.8703, 0]], "relaxed_in": "r²SCAN", "starting_structure": "a calculated one from the Alexandria database"}, "ground_state": {"method": "r²SCAN", "program": "dft", "energy_above_hull_meV_per_atom": 0, "magnetic_order": "none"}, "notes_on_the_results": {"notes": ["Its heat of solution on Si is −2.70 eV, counted from black P (space group Cmce; measured enthalpies usually start from red P or else from white P, which lies higher), so dissolving it gives off heat. That is for the growth of the host that favours the solute most, with a chemical potential, counted from the element at 0 K, of −1.90 eV for Si, in equilibrium with elemental Ru, solid ScRu₂ from the Materials Project and solid ScRu₃Ga₂ (structure by analogy). The heat would be −1.87 eV on Ga, 0.33 eV on Ru2, 0.51 eV on Sc and 1.57 eV on Ru1, in the growth that favours each. So those differences needn't be site preferences. The P prefers the site of Si to that of Ga by 0.98 eV where the host is grown poorest in Si, the site of Si to that of Ga by 0.75 eV where it is poorest in Ga, the site of Si to that of Ga by 0.86 eV where it is poorest in Ru, and the site of Si to that of Ga by 0.82 eV where it is poorest in Sc. At saturation the heat on Si is 0.11 eV, with chemical potentials, counted from the elements at 0 K, of −2.57 eV for P and −1.66 eV for Si, in equilibrium with elemental Ru, solid ScRu₆Ga₅ (structure by analogy), solid Sc₃Ru₃SiP₂ (structure by analogy) and solid ScRu₄Si₂ (structure by analogy). That heat depends on how stable solid ScRu₆Ga₅, solid Sc₃Ru₃SiP₂ and solid ScRu₄Si₂ really are, for which only a predicted structure was used. The higher the heat at saturation, the less dissolves.", "With the P on Si, relaxing moves the nearest atoms: 6 Ru by 0.04 Å inwards on average; 1 Sc by under 0.01 Å. The P stays on the site, and as nearest neighbours has 6 Ru at 2.28 to 2.35 Å and 1 Sc at 2.72 Å. By the cell's stress and the host's bulk modulus, each atom of P would shrink the crystal by 1.4 Å³, or 10% of a mean atom's volume. This state has no moments, and no run started with one on the solute.", "On Ga the P would change the volume by −4.3 Å³, and has 8 Ru at 2.53 Å. On Ru2 it would change the volume by +2.6 Å³, ends 0.62 Å off the site, and has 2 Ga at 2.38 to 2.74 Å, 3 Ru at 2.43 to 2.56 Å and 2 Si at 2.49 to 2.84 Å. On Sc it would change the volume by −0.6 Å³, ends 0.96 Å off the site, and has 6 Ru at 2.34 to 2.80 Å and 1 Si at 2.61 Å. On Ru1 it would change the volume by +1.3 Å³, and has 4 Si at 2.31 to 2.61 Å, 2 Ru at 2.48 Å and 4 Sc at 2.82 to 2.90 Å.", "No site between the atoms was calculated. Each cell was relaxed again after the P had been pushed 0.3 Å off its place, so that no symmetry could hold it. That lowered the cell's energy by 0.08 eV for the lone P on Ru2, 0.87 eV for the lone P on Sc and 0.14 eV for the lone P on Ru1, and the results above are for those forms. A lower form may still have been missed. Zero-point motion and the entropy of vibrations are left out."]}, "run_times": {"this_property": ["Choice of a supercell: 2 s on 16 vCPUs (AMD EPYC).", "r²SCAN single point, 19 runs: from 14 s (20 atoms, 450 k-points) to 11 min (60 atoms, 150 k-points, spin-polarised) on 16 vCPUs (Intel Xeon), summing to 52 min.", "r²SCAN relaxation in a fixed cell, 19 runs (60 atoms, 3×3×3 k-mesh): from 23 s (4 steps) to 7.4 min (spin-polarised, 6 steps) on 16 vCPUs (Intel Xeon), summing to 37 min.", "Together these used 24 vCPU-hours.", "Its runs, timed or not, include those on the perfect crystal, but not any shared ones behind its elements' energies and its competing phases."]}}